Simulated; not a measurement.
{"formula": "Co3V(PO4)4", "space_group": "Pm", "property": "magnetic ground state among collinear orders", "method": {"name": "r²SCAN+U (U = 2.3 eV on Co and 1 eV on V)", "program": "dft", "known_error": "On oxides and halides with a U in our tests, it told rightly whether a magnet has a net moment or is an antiferromagnet in 158 of 184, missed measured ordered moments by 0.3 μB on average, and gave an order to 10 of 11 that really have none. Its competing phases and elements may have used any of our builds. Put on one zero, their energies agreed within 0.13 meV per atom in nine of ten, but about one magnetic run in fifty ended in another state."}, "notes": ["The moments are spins alone, and a site's is that within a sphere whose radius is about 0.4 of its atom's shortest bond.", "A label such as Co1 counts that element's sites, in the structure's order.", "In our tests on oxides, the gap in r²SCAN with a U missed measured ones by 0.5 eV on average, and was about as often too wide as too narrow."], "caution": "Some of these results are doubtful; see the notes after them.", "values": {"magnetic_order": "ferrimagnetic", "kind_of_order_is_decided_in_this_method": false, "net_moment_μB_per_formula_unit": 2.0, "magnetisation_T": 0.087, "site_moments_μB": {"Co1": 2.92, "Co2": 2.58, "Co3": -3.03, "V": -0.79, "O1": 0.04, "O2": 0.14, "O4": 0.18, "O5": 0.04, "O6": -0.05, "O8": -0.09, "O11": -0.06}, "list_of_orders": [{"order": "the ground state's order (spins opposed in all of the Co1–Co3 pairs at 3.71 Å, all of the Co2–V pairs at 3.72 Å, none of the Co3–V pairs at 5.17 Å and none of the Co1–Co2 pairs at 5.22 Å)", "energy_meV_per_magnetic_atom": -28}, {"order": "spins opposed in all of the Co1–Co3 pairs at 3.71 Å, none of the Co2–V pairs at 3.72 Å, all of the Co3–V pairs at 5.17 Å and all of the Co1–Co2 pairs at 5.22 Å", "energy_meV_per_magnetic_atom": -27}, {"order": "spins opposed in all of the Co1–Co3 pairs at 3.71 Å, all of the Co2–V pairs at 3.72 Å, none of the Co3–V pairs at 5.17 Å and all of the Co1–Co2 pairs at 5.22 Å", "energy_meV_per_magnetic_atom": -26}, {"order": "Co opposed to V (spins opposed in none of the Co1–Co3 pairs at 3.71 Å, all of the Co2–V pairs at 3.72 Å, all of the Co3–V pairs at 5.17 Å and none of the Co1–Co2 pairs at 5.22 Å)", "energy_meV_per_magnetic_atom": -4.1}, {"order": "parallel spins", "energy_meV_per_magnetic_atom": 0}]}, "structure": {"cell": {"a": 4.78, "b": 5.791, "c": 9.737, "beta": 91.52}, "sites": [["Co", "1a", 0, 0, 0], ["Co", "1a", 0.4108, 0, 0.5078], ["Co", "1b", 0.5277, 0.5, 0.0488], ["V", "1b", 0.9307, 0.5, 0.5476], ["P", "1a", 0.5573, 0, 0.1809], ["P", "1a", 0.8743, 0, 0.6846], ["P", "1b", 0.0712, 0.5, 0.8702], ["P", "1b", 0.3434, 0.5, 0.3698], ["O", "1a", 0.1853, 0, 0.6724], ["O", "1a", 0.2422, 0, 0.1513], ["O", "1a", 0.6194, 0, 0.3318], ["O", "1a", 0.7983, 0, 0.838], ["O", "1b", 0.1213, 0.5, 0.7113], ["O", "1b", 0.3011, 0.5, 0.2169], ["O", "1b", 0.6572, 0.5, 0.4096], ["O", "1b", 0.7588, 0.5, 0.8872], ["O", "2c", 0.1893, 0.298, 0.4434], ["O", "2c", 0.2255, 0.2937, 0.9384], ["O", "2c", 0.7025, 0.2078, 0.1055], ["O", "2c", 0.7299, 0.2116, 0.6128]], "relaxed_in": "r²SCAN+U (U = 2.3 eV on Co and 1 eV on V)", "starting_structure": "a calculated one from the Alexandria database"}, "ground_state": {"method": "r²SCAN+U", "program": "dft", "energy_above_hull_meV_per_atom": 78}, "notes_on_the_results": {"notes": ["By their coarse meshes of k-points, the list's energies can be several meV off.", "Spins are opposed in all of the Co1–Co3 pairs at 3.71 Å and in all of the Co2–V pairs at 3.72 Å.", "This is the lowest state found from 49 collinear starts. The list's distances and energies, per Co or V atom, are from rougher runs with fewer k-points, on the structure relaxed from parallel spins. With the two compared states relaxed and with the full k-points, this state lies 30 meV per Co or V atom below parallel spins. The list leaves out further states, from −25 up.", "The electrons with a U may settle in several states, and this is the lowest that a search found in this cell."]}}